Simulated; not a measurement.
{"formula": "MgGaSi", "space_group": "Pnma", "property": "plasma frequency and Fermi velocity", "method": {"name": "r²SCAN", "program": "The DFT code and BoltzTraP2 26.3.1", "known_error": "In our tests on 28 metals, its plasma frequencies missed the measured ones by 13% in the median and were mostly too high, most of all in the magnets Fe and FeSn, at 1.7 and 2.6 times the measured."}, "notes": ["BoltzTraP2 interpolated the bands from 1080 irreducible k-points. The sums over the Fermi surface are at 300 K, without spin–orbit coupling. The plasma frequency is Drude's, unscreened. All electrons are taken to have one mean free path λ, which isn't calculated. Correlations that make electrons heavier are left out."], "values": {"plasma_frequency_eV": 5.79, "rms_fermi_velocity_1e5_m_per_s": 9.23, "resistivity_times_mean_free_path_1e-16_ohm_m2": 15.0, "lowest_plasma_frequency_eV": 3.59, "highest_plasma_frequency_eV": 7.13, "resistivity_times_mean_free_path_along_best_axis_1e-16_ohm_m2": 10.6, "resistivity_times_mean_free_path_along_worst_axis_1e-16_ohm_m2": 35.7}, "structure": {"cell": {"a": 6.479, "b": 4.026, "c": 8.224}, "sites": [["Mg", "4c", 0.0246, 0.25, 0.1701], ["Ga", "4c", 0.1573, 0.25, 0.5897], ["Si", "4c", 0.2707, 0.25, 0.891]], "relaxed_in": "r²SCAN", "starting_structure": "a calculated one from the Alexandria database"}, "ground_state": {"method": "r²SCAN", "program": "dft", "energy_above_hull_meV_per_atom": 137, "magnetic_order": "none"}, "notes_on_the_results": {"notes": ["The plasma frequency is 7.13 eV along c, 6.06 along b and 3.59 along a, with a root mean square of 5.79. On their own k-mesh, these sums have 0.27 states per eV and atom at the Fermi level.", "The resistivity times λ is 10.6 × 10⁻¹⁶ Ω m² along c, 13.0 along b and 35.7 along a, with a harmonic mean of 15.0."]}, "run_times": {"this_property": ["r²SCAN single point with band energies, 7 runs (12 atoms, 200 k-points): from 9 s (bands at 180 k-points) to 27 s (bands at 1,080 k-points) on 16 vCPUs (Intel Xeon), summing to 1.7 min.", "BoltzTraP2, band interpolation and Boltzmann transport, 4 runs (12 atoms): from 9 s (6 bands, 69 irreducible k-points) to 17 s (8 bands, 1,080 irreducible k-points) on 4 vCPUs (AMD EPYC), summing to 48 s.", "Together these used 30 vCPU-minutes."]}}